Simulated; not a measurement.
{"formula": "Zr3Zn3O", "space_group": "Fd-3m", "property": "phonon-limited electrical resistivity", "method": {"name": "An attempt at harmonic phonons and their coupling to the electrons by linear response in r²SCAN, without spin–orbit coupling, and then at the Boltzmann equation, whose result our own script scales to the converged plasma energy", "program": "dft", "known_error": "In our tests it gave 0.35 to 1.6 times the measured resistivities of 37 compounds, and typically 0.85 times."}, "notes": ["The DFT code relaxed the crystal again in r²SCAN, where its volume is the same. Linear response gave its harmonic phonons and their coupling to the electrons, on a mesh that stands for a supercell 12 Å wide. The electrons' smearing of 0.4 eV, with which the phonons were calculated, can hide a weak charge-density wave. For the sums over the Fermi surface, the phonons and their coupling were interpolated onto a much denser mesh."], "caution": "Some of these results are doubtful; see the notes after them.", "values": {"resistivity_300K_microohm_cm": null}, "structure": {"origin_choice": 2, "cell": {"a": 12.08}, "sites": [["Zr", "48f", 0.4379, 0.125, 0.125], ["Zn", "16c", 0, 0, 0], ["Zn", "32e", 0.206, 0.206, 0.206], ["O", "16d", 0.5, 0.5, 0.5]], "relaxed_in": "r²SCAN", "starting_structure": "a calculated one from the Alexandria database"}, "ground_state": {"method": "r²SCAN", "program": "dft", "energy_above_hull_meV_per_atom": 14, "magnetic_order": "ferromagnetic", "kind_of_order_is_decided_in_this_method": false}, "notes_on_the_results": {"notes": ["Those differ slightly, which adds to the error of any difference between the runs, and can by itself fail a check.", "No value is given. The ground state has moments, which a run in PBEsol didn't keep, and this calculation is of the crystal without them.", "Its Fermi surface has features that are too fine for the mesh. There were 2 runs, in which the phonons' mesh, the k-points and the Fermi surface's mesh stood for supercells of the following widths. At 12, 36 and 97 Å, the Fermi surface wasn't well resolved, and λ was 2.43. At 12, 36 and 145 Å, the Fermi surface wasn't well resolved, and λ was 2.36. No larger mesh was tried, by our limits on a calculation's memory and time. The run's numbers follow all the same. They may be far off.", "By the Boltzmann equation, phonons give a perfect crystal 444 μΩ cm at 300 K.", "Carriers, in r²SCAN: a plasma energy of 1.69 eV, 1.06 states per eV per atom at the Fermi level, and a root mean square speed of 0.13 × 10⁶ m/s. The density of states is averaged over much less than 0.1 eV, and a mean over that range differs from it.", "Scattering: λ = 2.36, and λ_tr = 2.17 with each collision counted by how much it turns the current. Half of λ_tr comes from phonons under 14.4 meV. The lifetime, by Drude's formula, is 3.84 fs.", "In μΩ cm, the resistivity is 1207 λ_tr over the square of the plasma energy in eV, times 0.96 for how fully 300 K excites the phonons, and times 0.51 for the rest: the current favours the states that scatter least, and the bands change within kT of the Fermi level. With only the temperature and the phonons' excitation changed, as in Ziman's formula, it rises by 0.360% per K at 300 K, and falls to 77.1 μΩ cm at 77 K, where that formula errs high. Half of the resistivity at 77 K comes from phonons under 11.9 meV.", "The mean free path, weighted by the current, is 1.14 nm. That is so short that a real crystal's resistivity would begin to saturate, below this value. A square wire 8 nm wide along an edge of the cubic cell would have 491 μΩ cm, if its walls scatter every electron diffusely. Wires in other directions may differ: in our two tests on cubic metals, they gave up to 7% more in NiAl, and about twice as much in ReO₃.", "By Drude's formula, the resistivity is scaled from the plasma energy on the Fermi surface's mesh to the converged one. The mean free path isn't scaled, and its change with the mesh isn't given. With an eighth of the points on the mesh for the Fermi surface, the resistivity comes out within 1%, and the wire's differs by 6%. The density of states on the mesh for the Fermi surface is 30% above the converged one, so λ is probably about as much too high. The figure that is given for the states at the Fermi level is the converged one, and not the mesh's. These numbers are from the run at 12, 36 and 145 Å. At q = (0.5, 0.5, 0.5) in the reciprocal axes of the cell that is given, where a distortion would double the primitive cell, the phonons are merely interpolated, so an instability there could be missed.", "Its λ is over 1.3, and one so large is often overstated. In our test, three compounds with one got about two to four times the λ that measurements give. The resistivity rises with λ. The Fermi level lies on a narrow peak, where the density of states is 57% above its mean over about 0.2 eV either way. The smeared phonons don't feel that peak, and scattering would wash it out, so λ may be too high. Spin fluctuations are left out, and if they are strong here they would add to the resistivity.", "The remaining notes are on the crystal's structure and ground state.", "DFT often gives a metal weak moments that the real one lacks, so this one's may not be real."]}, "run_times": {"this_property": ["r²SCAN single point (28 atoms, 3×3×3 k-mesh): 8 s on 4 vCPUs (AMD EPYC).", "r²SCAN single point (28 atoms, 6×6×6 k-mesh): 10 s on 16 vCPUs (AMD EPYC).", "r²SCAN relaxation (28 atoms, 5×5×5 k-mesh, 2 steps): 9 s on 16 vCPUs (AMD EPYC).", "r²SCAN DFPT electron–phonon coupling with its ground state, Boltzmann resistivity and Eliashberg equations (28 atoms, 108 k-points, 4-point q-mesh, 2,048-point fine k- and q-mesh): 3.1 h on 60 vCPUs (Intel Xeon).", "r²SCAN DFPT electron–phonon coupling with its ground state, Boltzmann resistivity and Eliashberg equations (28 atoms, 108 k-points, 4-point q-mesh, 6,912-point fine k- and q-mesh): 15 h on 60 vCPUs (Intel Xeon).", "Together these used 1079 vCPU-hours."]}}